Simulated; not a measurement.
{"material": "amorphous SiO₂/largely crystalline HfO₂ with an oxide layer of Eu, at 3.6×10¹⁴ cations/cm²", "family": "thinner and thicker dipole layers between amorphous silica and largely crystalline hafnia", "design": {"dopant": "Eu", "codopant": null, "share": 50, "cations": 4}, "added_cations_1e14_per_cm2": {"Eu": 3.63}, "method": "Learned potentials made this structure. NEP89 quenched the two films, and PET-MAD relaxed them, and then, with every mass set to 25 u, melted the middle of the stack at 5000 K, held it at 3200 K for 4.5 ps, cooled it to 1400 K in 9 ps and then to 100 K, and relaxed it. r²SCAN in VASP at 420 eV (PAW, Γ point, dipole correction) then relaxed it for up to 12 steps, towards 0.12 eV/Å. Atoms tagged 0 stayed where the potentials put them, and those tagged 2 moved as one body. A threshold shift is the vacuum step of a blank, which is the same stack with a layer of HfO₂, less this stack's. The learned potential is poor for open 4f shells, so it melted Y in place of Eu, and only the DFT relaxation tells the two apart. There Eu is trivalent, with its 4f electrons held in the core, so their levels are left out of the gap. Our DFT code has no PAW file of Eu, Gd or Yb with 4f in the core, so VASP calculated these cells. The undoped ones are our DFT code's. The blank's layer has as many cations as this one. What HSE06 adds to the blank is taken from a blank with eight. No cell was tested for whether bonds still join the silica to the hafnia.", "check_against_measurements": "At this dose the method failed its check. With La, Al and Y, mean shifts from the blank were 0.165 V off, where predicting no shift gives 0.166, though the three came out in the measured order. From the stack with no layer, which wasn't the check's zero, they were 0.05 V off. The measured values were interpolated or scaled from other doses, and the other elements and quantities are unchecked at this one. No measured shift was compared for Eu.", "limits": "There is no silicon channel, gate metal or fixed charge, and the layer was put at the interface by hand. The potentials have no explicit long-range electrostatics. PET-MAD's energies favour large dipoles more than r²SCAN's do, so it probably exaggerates differences between layers. The slab's free faces can set its gap. The melt's height is fixed by an assumed volume for each oxide, which the added thickness mostly repeats.", "note": "This is one small glass. Its step scatters from glass to glass by 0.6 to 1.2 V, depending on the layer, so only the mean of many is a prediction. A state's shares are of its weight inside VASP's PAW spheres, and another division would give other shares.", "zero_of_the_shifts": "The blank only adds HfO₂ to HfO₂, which should shift nothing, yet its vacuum step lies 0.21 ± 0.05 V from that of the stack with no layer, for an unknown cause. So the zero of these shifts is unsure by about that much, and those from the blank were mostly more negative than the measured ones.", "threshold_shift_of_all_cells_V": {"mean": -0.26, "standard_error": 0.078, "cells": 127, "mean_from_the_stack_with_no_layer": -0.049}, "r2SCAN": {"vacuum_step_hafnia_less_silica_eV": -1.574, "slab_gap_eV": 3.974, "highest_filled_state_shares": {"O": 0.92, "Si": 0.01, "Hf": 0.02, "Eu": 0.05}, "lowest_empty_state_shares": {"O": 0.14, "Si": 0.0, "Hf": 0.86, "Eu": 0.0}, "threshold_shift_V": 0.16, "largest_force_left_eV_per_angstrom": 0.404, "dopants": {"Eu": {"effective_coordination_number": 5.19, "oxygen_bond_angstrom": 2.313, "share_of_its_oxygens_on_Si": 0.44, "share_of_its_oxygens_on_Hf": 0.56}}, "Si_O_Si_bridges": 45, "oxygens_on_one_Si": 6, "O_O_bonds": 0}, "structure_from_the_learned_potentials": {"cell_angstrom": [10.5, 10.5, 28.0], "elements": "O O O O O Si Si Si Si O Si Si O O O O O O O O Si Si O O Si Si O O O O Si O O Si Si O O Si O O Si Si Si Si O Si O O O O O O Si Si O O O Si O O O O O Si O O O O O Si O O Hf O Hf Hf Hf Hf O O O O O O O O O O O Hf O O O O O O O O O O O O O O Hf Hf Hf O O O O O Hf Hf Hf O O O O O Hf Hf Hf Hf Hf Hf O Hf O Hf Hf O O O O O Hf Hf O O Hf O O O O O O Eu Eu O O O Eu Eu", "tags": "0110100111100100111001010110001111000011111110111000011100000000001110012211112111212112212221211212122112122121212112121221222211221111212221121111111111", "positions_angstrom": [[1.5, 6.109, 8.676], [2.599, 10.47, 12.476], [9.958, 9.665, 11.959], [9.453, 1.032, 5.349], [9.824, 7.051, 12.552], [4.208, 8.184, 6.354], [9.647, 2.476, 6.144], [9.164, 5.806, 13.359], [0.018, 8.171, 11.642], [3.575, 9.219, 10.42], [8.273, 4.575, 9.49], [3.072, 6.487, 8.543], [7.533, 4.379, 8.046], [9.664, 4.363, 12.709], [8.498, 3.562, 5.731], [2.8, 2.696, 7.668], [2.307, 1.664, 9.976], [1.013, 3.653, 11.03], [5.222, 5.689, 11.939], [9.347, 2.106, 7.707], [7.524, 4.675, 6.459], [10.004, 3.343, 11.502], [7.769, 8.031, 7.788], [3.598, 4.006, 10.475], [6.704, 9.218, 7.818], [0.04, 6.684, 8.966], [7.567, 5.849, 13.102], [3.265, 4.152, 5.584], [8.193, 6.123, 6.075], [9.105, 8.671, 5.548], [2.47, 2.971, 10.945], [6.655, 3.476, 12.348], [9.106, 0.523, 9.882], [3.909, 0.966, 12.519], [9.963, 10.041, 5.861], [0.976, 9.902, 5.341], [5.645, 8.907, 6.633], [2.952, 1.328, 8.533], [4.962, 0.651, 11.302], [2.804, 5.339, 12.58], [6.676, 5.031, 11.998], [2.989, 8.929, 11.917], [9.096, 0.484, 11.518], [3.761, 5.448, 11.304], [9.597, 5.453, 9.307], [2.338, 2.895, 6.112], [10.102, 1.772, 12.073], [3.556, 6.543, 10.104], [7.265, 5.297, 10.492], [3.351, 7.867, 7.707], [0.69, 3.065, 5.98], [9.98, 10.101, 7.483], [4.397, 5.188, 6.222], [4.801, 10.188, 9.965], [5.961, 9.266, 9.304], [3.93, 8.348, 13.04], [5.934, 4.643, 6.019], [2.359, 10.478, 5.956], [3.961, 5.355, 7.79], [3.424, 9.337, 5.534], [2.252, 0.192, 7.588], [2.692, 1.472, 5.362], [4.458, 0.77, 8.797], [8.807, 7.499, 6.681], [10.143, 7.243, 7.544], [4.354, 6.725, 5.607], [10.355, 7.84, 10.068], [8.907, 3.295, 10.308], [4.715, 0.947, 13.874], [9.003, 0.622, 8.264], [7.481, 0.161, 7.835], [1.593, 8.143, 11.922], [3.988, 4.995, 22.23], [5.138, 3.244, 22.655], [8.299, 8.432, 18.268], [5.517, 3.276, 16.906], [0.176, 6.74, 16.336], [0.364, 10.129, 16.781], [10.388, 3.254, 22.659], [6.618, 5.1, 17.028], [1.556, 6.821, 19.078], [1.778, 3.187, 18.952], [2.696, 3.252, 22.606], [9.206, 3.251, 17.914], [5.459, 4.996, 20.841], [9.513, 5.908, 14.932], [9.246, 6.515, 18.024], [5.458, 8.497, 20.838], [10.385, 10.253, 22.654], [5.486, 10.316, 17.506], [7.943, 10.251, 22.604], [7.985, 8.501, 20.647], [5.459, 1.499, 20.836], [5.356, 3.397, 15.025], [2.694, 10.249, 22.601], [1.505, 3.214, 15.0], [0.964, 4.989, 17.164], [2.738, 1.504, 20.646], [1.529, 10.167, 18.938], [2.736, 8.503, 20.642], [10.039, 1.414, 15.723], [5.136, 10.248, 22.651], [5.133, 6.746, 22.654], [9.538, 8.537, 16.578], [5.458, 6.871, 17.048], [1.324, 10.254, 21.128], [2.824, 1.299, 18.623], [7.987, 5.0, 20.649], [10.384, 6.75, 22.655], [4.004, 6.708, 18.421], [7.942, 6.754, 22.604], [4.38, 1.589, 17.385], [6.577, 3.248, 21.129], [8.099, 1.552, 18.444], [1.327, 3.254, 21.13], [6.826, 10.313, 19.001], [6.729, 8.555, 17.032], [7.988, 1.503, 20.648], [1.347, 9.992, 14.994], [7.946, 3.251, 22.606], [2.518, 5.106, 18.512], [3.986, 8.497, 22.227], [9.236, 8.5, 22.232], [7.98, 5.031, 18.513], [6.573, 6.747, 21.13], [9.24, 5.0, 22.233], [2.692, 6.752, 22.597], [3.992, 1.497, 22.23], [1.55, 8.374, 16.986], [0.502, 2.979, 16.724], [6.575, 10.249, 21.129], [0.208, 8.503, 20.842], [6.883, 6.782, 18.99], [6.764, 3.223, 18.958], [4.213, 8.832, 16.825], [2.979, 2.36, 12.406], [9.24, 1.503, 22.233], [2.849, 8.452, 18.534], [0.21, 1.506, 20.842], [2.737, 4.998, 20.644], [1.322, 6.752, 21.126], [9.281, 10.423, 18.238], [6.853, 1.426, 16.847], [0.208, 5.002, 20.84], [4.479, 6.513, 15.428], [4.09, 10.147, 18.957], [1.582, 1.359, 17.1], [3.165, 4.84, 14.628], [2.99, 8.287, 14.985], [3.825, 4.298, 17.23], [7.793, 0.658, 12.384], [1.732, 6.538, 15.077], [1.005, 1.31, 13.952], [6.612, 1.956, 13.728]]}, "structure_after_r2SCAN": {"cell_angstrom": [10.5, 10.5, 28.0], "elements": "O O O O O Si Si Si Si O Si Si O O O O O O O O Si Si O O Si Si O O O O Si O O Si Si O O Si O O Si Si Si Si O Si O O O O O O Si Si O O O Si O O O O O Si O O O O O Si O O Hf O Hf Hf Hf Hf O O O O O O O O O O O Hf O O O O O O O O O O O O O O Hf Hf Hf O O O O O Hf Hf Hf O O O O O Hf Hf Hf Hf Hf Hf O Hf O Hf Hf O O O O O Hf Hf O O Hf O O O O O O Eu Eu O O O Eu Eu", "tags": "0110100111100100111001010110001111000011111110111000011100000000001110012211112111212112212221211212122112122121212112121221222211221111212221121111111111", "positions_angstrom": [[1.5, 6.109, 8.676], [2.652, 10.331, 12.437], [10.074, 9.684, 11.948], [9.453, 1.032, 5.349], [9.737, 7.065, 12.562], [4.208, 8.184, 6.354], [9.647, 2.476, 6.144], [9.067, 5.77, 13.299], [0.025, 8.132, 11.669], [3.453, 9.22, 10.232], [8.258, 4.554, 9.489], [3.072, 6.487, 8.543], [7.533, 4.379, 8.046], [9.586, 4.38, 12.601], [8.498, 3.562, 5.731], [2.8, 2.696, 7.668], [2.284, 1.563, 9.981], [0.964, 3.339, 11.248], [5.115, 5.206, 12.012], [9.347, 2.106, 7.707], [7.524, 4.675, 6.459], [9.88, 3.238, 11.527], [7.769, 8.031, 7.788], [3.434, 3.946, 10.391], [6.704, 9.218, 7.818], [0.032, 6.685, 8.971], [7.469, 5.791, 13.039], [3.265, 4.152, 5.584], [8.193, 6.123, 6.075], [9.105, 8.671, 5.548], [2.458, 2.829, 10.986], [6.932, 3.251, 12.367], [9.124, 0.466, 9.862], [3.99, 0.792, 12.538], [9.963, 10.041, 5.861], [0.976, 9.902, 5.341], [5.645, 8.907, 6.633], [2.952, 1.328, 8.533], [4.963, 0.511, 11.266], [2.628, 5.383, 12.432], [6.669, 4.792, 12.018], [3.008, 8.823, 11.737], [8.986, 0.332, 11.468], [3.698, 5.354, 11.248], [9.55, 5.497, 9.36], [2.338, 2.895, 6.112], [9.732, 1.7, 12.155], [3.625, 6.51, 10.089], [7.187, 5.156, 10.503], [3.351, 7.867, 7.707], [0.69, 3.065, 5.98], [9.98, 10.101, 7.483], [4.397, 5.188, 6.222], [4.769, 10.128, 9.902], [5.943, 9.213, 9.283], [4.084, 8.165, 12.672], [5.934, 4.643, 6.019], [2.359, 10.478, 5.956], [3.961, 5.355, 7.79], [3.424, 9.337, 5.534], [2.252, 0.192, 7.588], [2.692, 1.472, 5.362], [4.458, 0.77, 8.797], [8.807, 7.499, 6.681], [10.143, 7.243, 7.544], [4.354, 6.725, 5.607], [10.4, 7.84, 10.086], [8.939, 3.247, 10.21], [4.816, 0.603, 13.869], [9.003, 0.622, 8.264], [7.481, 0.161, 7.835], [1.604, 8.056, 11.99], [3.929, 4.634, 21.767], [5.079, 2.883, 22.192], [8.216, 8.099, 17.926], [5.462, 2.967, 16.608], [0.21, 6.422, 16.236], [0.3, 9.775, 16.51], [10.329, 2.892, 22.196], [6.578, 4.762, 16.643], [1.487, 6.482, 18.598], [1.713, 2.77, 18.489], [2.637, 2.89, 22.142], [9.127, 2.93, 17.592], [5.399, 4.634, 20.378], [9.433, 5.763, 14.856], [9.185, 6.188, 17.806], [5.398, 8.136, 20.375], [10.325, 9.892, 22.19], [5.447, 9.961, 17.011], [7.883, 9.89, 22.141], [7.925, 8.14, 20.184], [5.4, 1.137, 20.373], [5.281, 3.084, 14.738], [2.634, 9.887, 22.138], [1.348, 2.888, 14.76], [0.799, 4.577, 16.971], [2.678, 1.142, 20.183], [1.48, 9.824, 18.522], [2.676, 8.141, 20.178], [9.891, 1.069, 15.613], [5.076, 9.886, 22.188], [5.074, 6.384, 22.19], [9.53, 8.182, 16.386], [5.45, 6.556, 16.633], [1.264, 9.892, 20.665], [2.804, 0.915, 18.18], [7.927, 4.638, 20.186], [10.325, 6.389, 22.192], [3.944, 6.33, 17.967], [7.882, 6.393, 22.141], [4.411, 1.26, 17.061], [6.517, 2.886, 20.666], [8.065, 1.196, 17.986], [1.267, 2.893, 20.667], [6.74, 9.995, 18.537], [6.719, 8.226, 16.616], [7.929, 1.142, 20.185], [1.096, 9.551, 14.678], [7.886, 2.89, 22.142], [2.463, 4.756, 18.093], [3.926, 8.135, 21.764], [9.177, 8.139, 21.769], [7.961, 4.682, 18.093], [6.513, 6.386, 20.666], [9.18, 4.639, 21.77], [2.632, 6.391, 22.134], [3.932, 1.136, 21.766], [1.553, 8.074, 16.613], [0.49, 2.609, 16.504], [6.515, 9.888, 20.666], [0.148, 8.141, 20.379], [6.783, 6.441, 18.566], [6.69, 2.854, 18.52], [4.21, 8.441, 16.392], [3.146, 2.251, 12.407], [9.18, 1.141, 21.77], [2.865, 8.086, 18.094], [0.15, 1.145, 20.379], [2.678, 4.636, 20.181], [1.262, 6.39, 20.662], [9.218, 10.084, 17.956], [6.844, 1.107, 16.34], [0.148, 4.64, 20.377], [4.495, 6.131, 15.038], [4.048, 9.766, 18.475], [1.655, 0.945, 16.598], [3.206, 4.355, 14.307], [2.907, 7.8, 14.545], [3.734, 3.899, 16.844], [7.61, 0.18, 12.21], [1.735, 6.02, 15.037], [0.881, 0.924, 13.712], [6.8, 1.61, 13.745]]}, "run_times": ["melt and quench of 2 cells with the learned potential PET-MAD, 64 runs (154 atoms): 1,886 to 5,614 s each on 4 vCPUs (AMD EPYC, Intel Xeon).", "r²SCAN relaxation in VASP, 127 runs (154 atoms): 874 to 3,984 s each on 16 vCPUs (AMD EPYC, Intel Xeon).", "HSE06 single point in VASP, 4 runs (154 atoms): 1,485 to 1,872 s each on 16 vCPUs (AMD EPYC, Intel Xeon)."]}